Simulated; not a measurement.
{"formula": "ScPTe", "space_group": "Pmmn", "property": "relaxed structure and formation energy", "method": {"name": "r²SCAN+rVV10", "program": "dft", "known_error": "On layered crystals in our tests, it missed measured formation enthalpies by 0.08 eV per atom and volumes by 1.9% on average. Its competing phases and elements may have used any of our builds. Put on one zero, their energies agreed within 0.13 meV per atom in nine of ten, but about one magnetic run in fifty ended in another state."}, "notes": ["DFT took every step of the relaxation. No distortion of lower symmetry was looked for, except any that an order of spins or orbitals brings, so the crystal may be unstable against one.", "The values with spin–orbit coupling rest on a further run, with no atom moved. All the others leave it out.", "The hull is built from a list of measured and predicted phases of these elements, in the same method. Most of those were relaxed by a learned potential and then loosely by DFT, which in a few left the potential's cell as it was.", "In our tests the cohesive energies of 22 transition metals missed by 0.4 eV per atom on average, and a compound carries its elements' errors in proportion.", "The states at the Fermi level are averaged over about 0.1 eV.", "The formation energy is relative to hcp Sc (ferromagnetic in r²SCAN+rVV10, unlike the real metal; the moments lower that metal by about 40 meV per Sc atom), black P (measured enthalpies usually start from red P or else from white P, which lies higher) and trigonal Te.", "Our list of phases has no other structure of this formula, so none was compared."], "caution": "Some of these results are doubtful; see the notes after them.", "values": {"formation_energy_eV_per_atom": -1.103, "energy_above_hull_meV_per_atom": 78, "cohesive_energy_eV_per_atom": 4.52, "band_gap_eV": 0.0, "states_at_fermi_level_per_eV_per_atom": 0.34, "unenhanced_sommerfeld_coefficient_mJ_per_K2_per_mol_of_atoms": 0.8, "density_g_per_cm3": 5.0, "volume_Å3_per_atom": 22.52, "magnetic_order": "none", "formation_energy_with_spin_orbit_eV_per_atom": -1.101, "band_gap_with_spin_orbit_eV": 0.0, "states_at_fermi_level_with_spin_orbit_per_eV_per_atom": 0.35, "dimensions_of_bonding": 2, "is_polar": false, "nearest_neighbours_Å": {"P–P": 2.57, "Sc–P": 2.72, "Sc–Te": 2.95}, "neighbours": {"Sc": "4 P (2 at 2.72 and 2 at 2.77 Å), 4 Te at 2.95 Å and 2 Sc at 3.54 Å", "P": "4 P at 2.57 Å and 4 Sc (2 at 2.72 and 2 at 2.77 Å)", "Te": "4 Sc at 2.95 Å"}, "lowest_mixture_of_other_formulas": [{"formula": "Sc2Te3", "space_group": "Fddd", "share_of_atoms": 0.556, "formation_energy_eV_per_atom": -1.442, "structure_is_from": "the Materials Project"}, {"formula": "ScP", "space_group": "Fm-3m", "share_of_atoms": 0.222, "formation_energy_eV_per_atom": -1.709, "structure_is_from": "the Materials Project"}, {"formula": "P", "share_of_atoms": 0.222}], "energy_above_that_mixture_meV_per_atom": 78, "lower_form_from_a_second_start": {"space_group": "P2_1/m", "cell": {"a": 3.712, "b": 3.64, "c": 9.99, "beta": 91.56}, "sites": [["Sc", "2e", 0.2385, 0.25, 0.2127], ["P", "2e", 0.6973, 0.25, 0.0042], ["Te", "2e", 0.2537, 0.25, 0.6549]]}}, "structure": {"origin_choice": 2, "cell": {"a": 3.539, "b": 3.722, "c": 10.261}, "sites": [["Sc", "2a", 0.25, 0.25, 0.2006], ["P", "2b", 0.25, 0.75, 0.0008], ["Te", "2a", 0.25, 0.25, 0.6578]], "relaxed_in": "r²SCAN+rVV10", "before_relaxation": {"source": "a calculated one from the Alexandria database", "space_group": "P2_1/m", "cell": {"a": 3.752, "b": 3.523, "c": 10.7, "beta": 90.5}, "sites": [["Sc", "2e", 0.2444, 0.25, 0.1924], ["P", "2e", 0.737, 0.25, 0.0014], ["Te", "2e", 0.2524, 0.25, 0.6684]]}}, "notes_on_the_results": {"notes": ["The crystal's relaxation began in space group P2_1/m with 6 atoms in the primitive cell, and ended within 0.03 Å of the higher symmetry of space group Pmmn.", "Through its 4 P and 4 Te, Sc shares faces with 4 Sc, edges with 4 Sc, and corners with 4 Sc.", "The strongest bonds, judged by their lengths, form layers, and the shortest contact between those is Te–Te at 4.13 Å.", "Started from a learned potential's guess instead, DFT relaxes the crystal into another form, with space group P2_1/m and 22.49 Å³ per atom, which is 13 meV per atom lower, and which the energy above the hull doesn't count.", "Neighbours in that form: Sc has 4 P (1 at 2.73, 2 at 2.84 and 1 at 2.85 Å), 4 Te (2 at 2.91 and 2 at 2.92 Å) and 4 Sc (2 at 3.64 and 2 at 3.71 Å). P has 2 P at 2.34 Å (102° apart) and 4 Sc (1 at 2.73, 2 at 2.84 and 1 at 2.85 Å). Te has 4 Sc (2 at 2.91 and 2 at 2.92 Å).", "In that form the strongest bonds, judged by their lengths, form layers, and the shortest contact between those is Te–Te at 4.02 Å.", "The other values and the later notes are of the crystal, and not of that form.", "No lower state came from starting with parallel spins."]}, "run_times": {"relaxation_and_ground_state": ["The learned potential PET-MAD, first guess at the structure, which DFT may not use (6 atoms): 18 s on 4 vCPUs (AMD EPYC).", "r²SCAN+rVV10 single point, 8 runs (6 atoms): from 8 s (60 k-points, spin-polarised) to 15 s (240 k-points, spin-polarised, light settings) on 4 vCPUs (AMD EPYC), summing to 93 s.", "r²SCAN+rVV10 relaxation, 5 runs (6 atoms): from 11 s (270 k-points, 5 steps) to 17 s (616 k-points, 5 steps) on 16 vCPUs (AMD EPYC), summing to 66 s.", "r²SCAN+rVV10 relaxation, 2 runs (6 atoms): 16 s (96 k-points, 6 steps) and 25 s (112 k-points, 11 steps) on 4 vCPUs (AMD EPYC).", "r²SCAN+rVV10 single point with band energies (6 atoms, 324 k-points, bands at 456 k-points): 9 s on 16 vCPUs (AMD EPYC).", "r²SCAN+rVV10 single point with density of states (6 atoms, 128 k-points, 1,024-point k-mesh for the density of states): 8 s on 16 vCPUs (AMD EPYC).", "r²SCAN+rVV10+SOC single point with density of states (6 atoms, 128 k-points, 1,024-point k-mesh for the density of states): 19 s on 16 vCPUs (AMD EPYC).", "Together these used 37 vCPU-minutes."]}}